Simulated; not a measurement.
{"formula": "Ca6GeO8", "space_group": "Fm-3m", "property": "infrared spectrum", "method": {"name": "r²SCAN, from the harmonic vibrations at Γ and the Born charges", "program": "dft", "known_error": "In our tests of r²SCAN on 200 measured infrared and Raman lines of 41 crystals, half of the frequencies were within 1.6% and nine in ten within 7%, soft ones worst, but no intensity was compared with a measurement."}, "notes": ["By symmetry, the optical modes are A1g + Eg + 2T2g, seen in Raman spectra alone; 6T1u, seen in infrared spectra alone; and A2u + Eu + T1g + 3T2u, seen in neither.", "Only a few kinds of bond are examined in naming a mode's motion, so it may also stretch others.", "The lines are at their harmonic, transverse frequencies. Stability away from Γ wasn't calculated. Intensities are areas, averaged over directions and for a mole of the formula as it's written. A relative one has the largest as 100, and is null where symmetry forbids the line. Only the main shares of the kinetic energy are given.", "The remaining notes are on the crystal's structure and ground state.", "The gap in r²SCAN is typically 20 to 30% too narrow, by our tests."], "values": {"infrared_active_lines": 6, "strongest_line_cm-1": 310, "its_intensity_km_per_mol": 3351, "total_intensity_km_per_mol": 10127, "highest_polar_longitudinal_frequency_cm-1": 597, "lines": [{"frequency_cm-1": 135, "symmetry": "T2u", "relative_intensity": null, "raman_active": false, "kinetic_energy": "Ca 98%"}, {"frequency_cm-1": 191, "symmetry": "T1u", "relative_intensity": 3, "raman_active": false, "kinetic_energy": "Ge 50%, Ca 42%"}, {"frequency_cm-1": 193, "symmetry": "T2u", "relative_intensity": null, "raman_active": false, "kinetic_energy": "Ca 92%"}, {"frequency_cm-1": 214, "symmetry": "Eu", "relative_intensity": null, "raman_active": false, "kinetic_energy": "Ca 100%"}, {"frequency_cm-1": 274, "symmetry": "T1u", "relative_intensity": 79, "raman_active": false, "kinetic_energy": "Ca 66%, O 32%"}, {"frequency_cm-1": 310, "symmetry": "T1u", "relative_intensity": 100, "raman_active": false, "kinetic_energy": "Ca 78%, O 22%"}, {"frequency_cm-1": 312, "symmetry": "Eg", "relative_intensity": null, "raman_active": true, "kinetic_energy": "O 100%", "motion": "stretches Ge–O antisymmetrically"}, {"frequency_cm-1": 327, "symmetry": "T1g", "relative_intensity": null, "raman_active": false, "kinetic_energy": "O 100%", "motion": "turns GeO₆ groups"}, {"frequency_cm-1": 358, "symmetry": "T1u", "relative_intensity": 79, "raman_active": false, "kinetic_energy": "O 79%, Ca 20%"}, {"frequency_cm-1": 367, "symmetry": "T2u", "relative_intensity": null, "raman_active": false, "kinetic_energy": "O 90%", "motion": "bends GeO₆ groups"}, {"frequency_cm-1": 377, "symmetry": "T2g", "relative_intensity": null, "raman_active": true, "kinetic_energy": "O 100%"}, {"frequency_cm-1": 395, "symmetry": "T1u", "relative_intensity": 35, "raman_active": false, "kinetic_energy": "Ca 38%, O 33%, Ge 29%", "motion": "stretches Ge–O antisymmetrically"}, {"frequency_cm-1": 407, "symmetry": "A2u", "relative_intensity": null, "raman_active": false, "kinetic_energy": "Ca 100%"}, {"frequency_cm-1": 468, "symmetry": "T1u", "relative_intensity": 7, "raman_active": false, "kinetic_energy": "O 96%", "motion": "bends GeO₆ groups"}, {"frequency_cm-1": 524, "symmetry": "T2g", "relative_intensity": null, "raman_active": true, "kinetic_energy": "O 100%", "motion": "bends GeO₆ groups"}, {"frequency_cm-1": 535, "symmetry": "A1g", "relative_intensity": null, "raman_active": true, "kinetic_energy": "O 100%", "motion": "stretches Ge–O symmetrically"}]}, "structure": {"cell": {"a": 9.4}, "sites": [["Ca", "24d", 0, 0.25, 0.25], ["Ge", "4a", 0, 0, 0], ["O", "8c", 0.25, 0.25, 0.25], ["O", "24e", 0.2092, 0, 0]], "relaxed_in": "r²SCAN", "starting_structure": "a calculated one from the Alexandria database"}, "ground_state": {"method": "r²SCAN", "program": "dft", "energy_above_hull_meV_per_atom": 71, "magnetic_order": "none"}, "notes_on_the_results": {"notes": ["The Born charges, as means over directions and each element's atoms, are 2.32 for Ca, 3.68 for Ge and −2.20 for O. A line's dipole needn't follow from the mean Born charges, since their principal values run from 1.65 to 2.91 for Ca. A flat surface's strongest phonon polariton, at which the permittivity is −1, lies at 550 cm⁻¹, and most of its motion is that of lines of higher frequency than the one at 310 cm⁻¹."]}, "run_times": {"this_property": ["r²SCAN DFPT Γ-point phonons, permittivity and Born charges with their ground state (15 atoms, 4×4×4 k-mesh, further k-points of its own for the field's response): 73 s on 4 vCPUs (Intel Xeon 6975P-C)."]}}